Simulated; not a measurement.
{"formula": "K4IrO4", "space_group": "C2/m", "property": "infrared spectrum", "method": {"name": "r²SCAN, from the harmonic vibrations at Γ and the Born charges, with those charges from Berry phases, and with the electronic permittivity in HSE06", "program": "dft", "known_error": "In our tests of r²SCAN on 200 measured infrared and Raman lines of 41 crystals, half of the frequencies were within 1.6% and nine in ten within 7%, soft ones worst, but no intensity was compared with a measurement; none of those tests was on a magnet."}, "notes": ["In our tests HSE06's electronic permittivity was 5% below the measured one in MnO, and 7 to 25% below PBEsol+U's in four oxides.", "By symmetry, the optical modes are 7Ag + 5Bg, seen in Raman spectra alone; and 5Au + 7Bu, seen in infrared spectra alone.", "Only a few kinds of bond are examined in naming a mode's motion, so it may also stretch others.", "The magnetic order has less symmetry than the atoms, and the modes are averaged over its domains, so any splitting that it causes is left out.", "The lines are at their harmonic, transverse frequencies. Stability away from Γ wasn't calculated. Intensities are areas, averaged over directions and for a mole of the formula as it's written. A relative one has the largest as 100, and is null where symmetry forbids the line. Brackets give the direction of the field that is absorbed. Only the main shares of the kinetic energy are given.", "The values leave out spin–orbit coupling.", "The remaining notes are on the crystal's structure and ground state.", "With spin–orbit coupling a gap in r²SCAN is usually too narrow, so it needn't be nearer the real one than the gap without.", "The magnetic orders were compared without spin–orbit coupling, which is strong on Ir, and can change which is lowest.", "r²SCAN can choose the wrong magnetic order, or give one to a crystal that really has none."], "caution": "Some of these results are doubtful; see the notes after them.", "structure": {"cell": {"a": 9.13, "b": 6.313, "c": 6.134, "beta": 105.58}, "sites": [["K", "4i", 0.192, 0, 0.586], ["K", "4i", 0.3783, 0, 0.1382], ["Ir", "2a", 0, 0, 0], ["O", "8j", 0.1102, 0.2137, 0.1993]], "relaxed_in": "r²SCAN", "starting_structure": "a calculated one from the Materials Project"}, "values": {"infrared_active_lines": 12, "strongest_line_cm-1": 580, "its_intensity_km_per_mol": 1344, "total_intensity_km_per_mol": 3779, "highest_polar_longitudinal_frequency_cm-1": 689, "lines": [{"frequency_cm-1": 108, "symmetry": "Bg", "relative_intensity": null, "raman_active": true, "kinetic_energy": "K 53%, O 47%"}, {"frequency_cm-1": 108, "symmetry": "Bu (⊥ b)", "relative_intensity": 7, "raman_active": false, "kinetic_energy": "K 72%, Ir 25%"}, {"frequency_cm-1": 112, "symmetry": "Ag", "relative_intensity": null, "raman_active": true, "kinetic_energy": "K 97%"}, {"frequency_cm-1": 117, "symmetry": "Bu (⊥ b)", "relative_intensity": 2, "raman_active": false, "kinetic_energy": "K 85%"}, {"frequency_cm-1": 129, "symmetry": "Ag", "relative_intensity": null, "raman_active": true, "kinetic_energy": "K 68%, O 32%"}, {"frequency_cm-1": 130, "symmetry": "Au (∥ b)", "relative_intensity": 1, "raman_active": false, "kinetic_energy": "K 86%"}, {"frequency_cm-1": 141, "symmetry": "Ag", "relative_intensity": null, "raman_active": true, "kinetic_energy": "K 60%, O 40%"}, {"frequency_cm-1": 145, "symmetry": "Bg", "relative_intensity": null, "raman_active": true, "kinetic_energy": "O 53%, K 47%"}, {"frequency_cm-1": 146, "symmetry": "Au (∥ b)", "relative_intensity": 12, "raman_active": false, "kinetic_energy": "K 71%, Ir 23%"}, {"frequency_cm-1": 153, "symmetry": "Bu (⊥ b)", "relative_intensity": 7, "raman_active": false, "kinetic_energy": "K 76%, Ir 22%"}, {"frequency_cm-1": 154, "symmetry": "Bg", "relative_intensity": null, "raman_active": true, "kinetic_energy": "K 86%"}, {"frequency_cm-1": 176, "symmetry": "Ag", "relative_intensity": null, "raman_active": true, "kinetic_energy": "K 81%, O 19%"}, {"frequency_cm-1": 178, "symmetry": "Ag", "relative_intensity": null, "raman_active": true, "kinetic_energy": "K 93%"}, {"frequency_cm-1": 182, "symmetry": "Au (∥ b)", "relative_intensity": 0, "raman_active": false, "kinetic_energy": "O 94%", "motion": "bends IrO₄ groups"}, {"frequency_cm-1": 183, "symmetry": "Bu (⊥ b)", "relative_intensity": 11, "raman_active": false, "kinetic_energy": "K 87%"}, {"frequency_cm-1": 217, "symmetry": "Bg", "relative_intensity": null, "raman_active": true, "kinetic_energy": "O 86%", "motion": "turns IrO₄ groups"}, {"frequency_cm-1": 241, "symmetry": "Bu (⊥ b)", "relative_intensity": 13, "raman_active": false, "kinetic_energy": "O 81%, Ir 17%", "motion": "bends IrO₄ groups"}, {"frequency_cm-1": 344, "symmetry": "Au (∥ b)", "relative_intensity": 18, "raman_active": false, "kinetic_energy": "O 91%", "motion": "bends IrO₄ groups"}, {"frequency_cm-1": 362, "symmetry": "Bu (⊥ b)", "relative_intensity": 21, "raman_active": false, "kinetic_energy": "O 90%", "motion": "bends IrO₄ groups"}, {"frequency_cm-1": 408, "symmetry": "Ag", "relative_intensity": null, "raman_active": true, "kinetic_energy": "O 99%", "motion": "bends IrO₄ groups"}, {"frequency_cm-1": 580, "symmetry": "Au (∥ b)", "relative_intensity": 100, "raman_active": false, "kinetic_energy": "O 88%", "motion": "stretches Ir–O antisymmetrically"}, {"frequency_cm-1": 596, "symmetry": "Bg", "relative_intensity": null, "raman_active": true, "kinetic_energy": "O 100%", "motion": "stretches Ir–O antisymmetrically"}, {"frequency_cm-1": 598, "symmetry": "Bu (⊥ b)", "relative_intensity": 88, "raman_active": false, "kinetic_energy": "O 88%", "motion": "stretches Ir–O antisymmetrically"}, {"frequency_cm-1": 715, "symmetry": "Ag", "relative_intensity": null, "raman_active": true, "kinetic_energy": "O 100%", "motion": "stretches Ir–O symmetrically"}]}, "ground_state": {"method": "r²SCAN", "program": "dft", "energy_above_hull_meV_per_atom": 0, "magnetic_order": "antiferromagnetic"}, "notes_on_the_results": {"notes": ["The second strongest line, at 598 cm⁻¹, is 88% as strong as the strongest, so a small error could make them change places.", "The Born charges, as means over directions and each element's atoms, are 1.20 for K, 2.43 for Ir and −1.80 for O. A line's dipole needn't follow from the mean Born charges, since their principal values run from 0.76 to 1.67 for K, from −0.89 to 4.21 for Ir and from −3.24 to −0.90 for O.", "The remaining notes are on the crystal's structure and ground state.", "Without a U, the gap in r²SCAN of a compound with moments on an open d shell can be several times too narrow."]}, "run_times": {"this_property": ["r²SCAN finite-difference Γ-point phonons with their ground state (18 atoms, 72 k-points, spin-polarised): 5.5 min on 16 vCPUs (AMD EPYC).", "r²SCAN single point with Berry-phase polarisation, 28 runs (18 atoms, 175 k-points, spin-polarised): 17 to 63 s each on 16 vCPUs, summing to 22 min.", "HSE06 single point (18 atoms, 32 k-points, spin-polarised): 41 s on 16 vCPUs (AMD EPYC).", "HSE06 DFPT permittivity and Born charges with their ground state (18 atoms, 32 k-points, further k-points of its own for the field's response, spin-polarised): 6.8 min on 32 vCPUs (AMD EPYC).", "Together these used 11 vCPU-hours."]}}